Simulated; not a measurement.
{"film": "amorphous Sn–Zn oxide (Sn:Zn = 1:1)", "defect": "one H in an oxygen vacancy", "series": "Single H atoms in oxygen vacancies in amorphous Sn–Zn oxide (Sn:Zn = 1:1), from site to site", "method": "Plane-wave PAW DFT in our DFT code, at the one k-point (¼, ¼, ¼) and at the film's own fixed lattice. r²SCAN found the structures, with the middle of a smooth cutoff at 330 eV in the searches and then at 540 eV. HSE06, DD-PBE0 and HISS are single points at those structures, at 510 eV. DD-PBE0 has 1/ε∞ = 0.263 of exact exchange, by the film's calculated ε∞, and HISS is a double range-separated hybrid. An even number of electrons was relaxed without spin, and then tested for a lower magnetic state in r²SCAN, but in the hybrids only at saddles with a narrow gap. \"HSE06, relaxed\" is no single point, but has each structure converged again in HSE06. At each charge DFT relaxed starting structures about the site, and for a full shell that stayed there a learned potential proposed more. The lowest form at the site was taken, which needn't be the lowest in the cell. Where hops were searched, it then settled, step by step, into any lower minimum that it reaches with its electrons kept, either over less than 0.2 eV or, if that minimum is no hop away, by a way no higher than its lowest hop. Values are for the settled form unless they say otherwise. Only forms with the H on metal were searched, and a hydroxyl beside trapped electrons may lie lower, as one did by 1.1 eV in r²SCAN in a cell of amorphous SnO₂. Further electrons count as the defect's if a metal within 4.2 Å of the H has a good share of them, so their trap may be a new bond beside it. Some starts at −1 moved metals, an O or the H by 1 to 3 Å to make room for one, and how fast such a form arises is unknown. The learned potential followed up only the first round of those starts, and only where that gave a new or lower form. A formation energy has the Fermi level at the conduction edge, counts O from ½O₂ and H from ½H₂ at rest, and has Kumagai and Oba's correction for a charge's images. A level (q/q′) is the Fermi level at which those charges tie. Levels are counted from the same method's conduction edge in the perfect cell, with its atoms at rest, so a negative one is in the gap and a positive one in the band. That edge is at Γ, from a 2×2×2 mesh. Electrons that spread over more than a quarter of the atoms are the band's, and give no value. Atoms' shares and charges, lengths and harmonic wavenumbers are r²SCAN's. A free energy adds the ideal gas and three modes for each atom that comes or goes, and no other change in the film's vibrations or edges. To see whether the glass itself had relaxed, each full shell's form was undone, with any missing O put back in the best of up to 25 holes. A form one hop away wasn't, and may include such a gain. It's the end of one of the lowest few hops, and others may end lower. A metal counts as bonded to O and to H within 2.6 and 2.35 Å for Sn and 2.5 and 2.25 Å for Zn. A bond to O is broken or made if it passes that by 0.15 Å on both sides. Coordinates are in Å from the O, the vacant site, the H or the middle of two H.", "film's_making": "The film is modelled by 6 cubic and periodic cells of 155 atoms, with no surface and no hydrogen of their own. They're fully oxidised (Sn at +4, Zn at +2), so no cation dopes them, and they have no carriers. A learned potential cooled each from a melt, at 30 K/ps from 1,900 to 700 K, at no pressure. Its cations began mixed at random, and cells so small can't show whether they would separate. r²SCAN relaxed the cells to zero pressure, though a cube keeps a shear stress, mostly of 1 to 2 GPa, and aged them: it put a vacancy (neutral, and +2) or a proton at each O, or a hydride beside each metal atom, relaxed, undid that and relaxed again, and kept forms that were over 0.04 eV lower with no O–O or metal–metal bond. A wider search can still find lower ones. A sputtered or ALD film isn't made so, and its structure may differ.", "known_errors": "A random sample of defects was repeated, across some tens of amorphous oxides of In or Sn with various other cations. At the same structures, 34 r²SCAN levels differed in VASP by 0.03 eV, and 70 formation energies by 0.05 (root mean squares; 2 and 4% of the gap). From each method's conduction edge, 136 levels lay on average 0.53 eV higher in r²SCAN than in the RPA with G₀W₀'s edge, and 0.38 higher in HSE06 (20 and 14% of G₀W₀'s gap). DD-PBE0's and HISS's differed from the RPA's by 2 and 4% of it (root mean squares), though their gaps are 19 and 23% wider. None of those was a one-electron level, or that of a hydroxyl's own search. The following tests are of the same methods in amorphous In–Ga–Zn oxides, and not in this film. At 34 sites r²SCAN's search was repeated with twice the effort and another seed. Of their 60 forms, 49 kept their energy within 0.05 eV. Seven came out lower, by up to 0.4 eV (about 30% of r²SCAN's gap), and four higher, by up to 0.75. Forms in five compositions were relaxed again in cells eight times as large, in r²SCAN at the lower cutoff and with no new search. Some bare vacancies then gave their electrons to the band, and fell by 0.4 to 1.5 eV (30% of r²SCAN's gap or more), so the small cell can hold forms that a film wouldn't. They were all three neutral ones whose filled level lay within 0.3 eV of the conduction edge, three of 13 from there to 0.7, and seven of nine at +1 within 0.6, but none of 13 deeper forms. With electrons kept at the defect, 39 levels moved by 0.05 eV (root mean square; 4% of that gap), and 81 formation energies by 0.06, but 20 others, in which more than five atoms move over 0.5 Å, by 0.18 (15%). Those tests were made before starts that rearrange the film were added at −1. With about twice the starts, that form's energy then stayed within 0.05 eV at 11 of 16 sites, fell at two, by up to 0.7 eV (about half of r²SCAN's gap), and rose at three, by up to 0.5. In cells eight times as large, 20 forms with two electrons trapped beside one H were relaxed again too. Five of the nine whose filled level lay over r²SCAN's conduction edge or within 0.3 eV of it gave them to the band, but none of 11 deeper ones. With their electrons kept, their levels moved by 0.05 eV (root mean square; 3% of r²SCAN's gap).", "lab_check": "Nothing that this method gives for defects in this film has been checked against measurements. Against six measured amorphous oxides with Sn or Mg, HSE06's gaps were on average 31% too narrow, and HISS's and DD-PBE0's 12 and 15% off (root mean squares). What follows is of the same method in oxides of In, Ga and Zn alone. We found no measured thermodynamic level or formation energy of this defect in an amorphous film, so those and their trends with composition are unchecked. In crystalline ZnO, r²SCAN makes H on an O site a shallow donor, as is observed. Five of hydrogen's harmonic wavenumbers in crystalline ZnO and In₂O₃ were 5.3% from measured ones in r²SCAN (root mean square, with the stretches' anharmonicity taken out), which just misses our bar of 5%. This defect's two were 8% low and 5% high. HSE06's gap of amorphous InGaZnO₄ is 21% under measured ones, and DD-PBE0's and HISS's are 8 to 9% over.", "cell": {"atoms": "Sn31 Zn31 O93", "side_Å": 12.5, "film's_density_g/cm³": 6.2}, "site": "cell 1, site 73 (Sn3Zn), an O that was chosen at random, apart from its cell's others", "that_O_in_the_perfect_film": {"its_metals_(and_how_many_O_each_has)": "Sn at 2.08 Å (6 O), Sn at 2.09 Å (6 O), Sn at 2.11 Å (6 O), Zn at 2.26 Å (5 O)", "Bader_charge_e": -1.32, "electron's_potential_energy_over_the_mean_at_O_eV": -0.54, "atoms_within_3.5_Å_xyz": "O 0.00 0.00 0.00; Sn -0.64 1.97 0.24; Sn -0.13 -2.05 0.38; Sn 2.01 0.22 -0.58; Zn -1.52 -0.22 -1.66; O 1.33 2.22 -0.49; O 1.84 -1.85 -0.54; O -0.68 -2.02 -1.60; O -1.81 -1.70 1.49; O -1.52 1.82 -1.70; O -2.34 1.34 1.18; O 2.71 0.49 1.25; O -0.01 2.03 2.35; O 1.92 0.31 -2.60; Zn -3.18 -0.46 0.85"}, "cell's_gap_eV": {"r²SCAN": 1.24, "HSE06": 2.35, "DD-PBE0": 3.18, "HISS": 3.27, "HSE06, relaxed": 2.45}, "calculated_static_permittivity_in_the_correction": 13.5, "charges": [{"charge": "+1", "starting_structures": "28", "hydrogen_is": "H on metal", "hydrogen": [{"nearest_O_Å": 2.602, "its_metals": "Sn at 2.02 Å (5 O), Sn at 2.14 Å (5 O), Sn at 2.25 Å (5 O)", "Bader_charge_e": -0.51}], "from_the_chosen_site_Å": 0.26, "film's_change": {"furthest_move": "Zn by 0.36 Å", "bonds_made": "1 Zn–O"}, "atoms_within_3.5_Å_xyz": "H 0.00 0.00 0.00; Sn -0.18 -2.01 0.12; Sn -0.69 2.03 -0.02; Sn 2.08 0.25 -0.83; O 1.25 2.16 -0.75; O 1.76 -1.76 -0.82; Zn -1.72 -0.14 -1.97; O -0.76 -1.78 -1.81; O -1.87 -1.63 1.21; O -2.34 1.31 0.90; O -0.05 2.06 2.06; O 2.68 0.53 1.02; O -1.55 1.81 -1.92; Zn -3.27 -0.44 0.55; O 0.91 -2.76 1.68; O 1.86 0.23 -2.86", "H's_wavenumbers_cm⁻¹": [1123, 862, 660], "formation_energy_eV": {"r²SCAN": 3.77, "HSE06": 3.82, "DD-PBE0": 4.2, "HISS": 4.51}, "of_which_the_images'_correction_in_r²SCAN_eV": 0.11, "a_lower_form_one_hop_away": {"hop": "from H on metal to a hydroxyl", "barrier_in_r²SCAN_eV": 1.37, "formation_energy_eV": {"r²SCAN": 3.14, "HSE06": 3.1, "DD-PBE0": 3.49, "HISS": 3.84, "HSE06, relaxed": 3.14}}, "to_add_for_a_free_energy_eV": {"for its O, against 0.2 bar of O₂": {"100 °C": -0.39}, "for its H, against 0.05 bar of H₂": {"100 °C": 0.28, "250 °C": 0.4}, "note": "Those two gases can't be in equilibrium together. In H₂, water sets a far lower potential for O, which wasn't calculated."}}, {"charge": "0", "starting_structures": "11, of which 5 gave electrons to the conduction band", "hydrogen_is": "H on metal", "hydrogen": [{"nearest_O_Å": 2.558, "its_metals": "Sn at 1.83 Å (5 O), Sn at 2.25 Å (4 O), Sn at 2.34 Å (5 O)", "Bader_charge_e": -0.45}], "trapped_electrons": {"of_the_highest_filled_level": "Sn with 4 O has 23% (and gains 0.63 e), Zn with 4 O has 8% (and gains 0.10 e)", "closest_of_those_metals": "Sn–Zn at 2.96 Å, against 3.03 in the perfect film"}, "from_the_chosen_site_Å": 0.74, "film's_change": {"furthest_move": "O by 0.96 Å", "move_over_0.5_Å": "1 O", "bonds_broken": "1 Sn–O", "bonds_made": "1 Sn–O and 1 Zn–O"}, "trapped_electrons'_Kohn–Sham_level_eV": {"r²SCAN": -0.06, "HSE06": -0.7, "DD-PBE0": -1.47, "HISS": -1.33, "HSE06, relaxed": -0.64}, "formation_energy_eV": {"r²SCAN": 4.66, "HSE06": 4.61, "DD-PBE0": 4.65, "HISS": 5.01, "HSE06, relaxed": 4.59}}, {"charge": "−1", "starting_structures": "79, of which 36 gave electrons to the conduction band, 3 trapped their charge elsewhere in the film and 7 went to another place or bonding", "hydrogen_is": "H on metal", "hydrogen": [{"nearest_O_Å": 2.478, "its_metals": "Sn at 1.79 Å (5 O), Sn at 2.18 Å (5 O)", "Bader_charge_e": -0.46}], "trapped_electrons": {"of_the_highest_filled_level": "Sn with 3 O has 24% (and gains 1.06 e), Zn with 4 O has 9% (and gains 0.13 e)", "closest_of_those_metals": "Sn–Zn at 2.77 Å, against 3.03 in the perfect film"}, "from_the_chosen_site_Å": 0.97, "film's_change": {"furthest_move": "O by 1.00 Å", "move_over_0.5_Å": "3 O", "bonds_broken": "1 Sn–O and 1 Zn–O", "bonds_made": "2 Sn–O and 1 Zn–O"}, "atoms_within_3.5_Å_xyz": "H 0.00 0.00 0.00; Sn -0.57 -1.67 -0.28; Sn 1.70 0.52 -1.26; O 1.44 -1.50 -1.36; Sn -1.22 2.13 -0.47; O 2.35 0.83 0.57; O -2.32 -1.29 0.77; O 0.87 2.40 -1.21; O -1.15 -1.39 -2.22; O 0.50 -2.54 1.23; O -0.72 2.33 1.60; Zn -2.11 0.30 -2.35", "H's_wavenumbers_cm⁻¹": [1588, 922, 641], "trapped_electrons'_Kohn–Sham_level_eV": {"r²SCAN": -0.31, "HSE06": -1.01, "DD-PBE0": -1.78, "HISS": -1.6, "HSE06, relaxed": -1.08}, "formation_energy_eV": {"r²SCAN": 4.64, "HSE06": 4.36, "DD-PBE0": 4.03, "HISS": 4.41, "HSE06, relaxed": 4.27}, "of_which_the_images'_correction_in_r²SCAN_eV": 0.07, "to_add_for_a_free_energy_eV": {"for its O, against 0.2 bar of O₂": {"100 °C": -0.39}, "for its H, against 0.05 bar of H₂": {"100 °C": 0.31}, "note": "Those two gases can't be in equilibrium together. In H₂, water sets a far lower potential for O, which wasn't calculated."}}], "level_(+1/−1)_from_the_conduction_edge_eV": {"r²SCAN": 0.44, "HSE06": 0.27, "DD-PBE0": -0.09, "HISS": -0.05}, "that_level_with_the_lower_forms_one_hop_away_eV": {"r²SCAN": 0.75, "HSE06": 0.63, "DD-PBE0": 0.27, "HISS": 0.29, "HSE06, relaxed": 0.56}, "stable_charge_at_the_conduction_edge,_before_any_hop": {"r²SCAN": "+1", "HSE06": "+1", "DD-PBE0": "−1", "HISS": "−1"}, "those_methods_agree_on_it": false, "formation_energy_of_this_site's_vacancy_with_no_H,_before_any_settling_elsewhere,_by_charge_eV": {"+2": {"r²SCAN": 4.57, "HSE06": 4.71, "DD-PBE0": 5.47, "HISS": 5.82}, "0": {"r²SCAN": 3.62, "HSE06": 3.49, "DD-PBE0": 3.53, "HISS": 3.91, "HSE06, relaxed": 3.47}}, "energy_of_filling_it_from_H₂,_for_each_H,_with_electrons_at_the_conduction_edge_eV": {"from charge 0 to +1": {"r²SCAN": 0.15, "HSE06": 0.33, "DD-PBE0": 0.68, "HISS": 0.6}, "from charge +2 to +1": {"r²SCAN": -0.79, "HSE06": -0.9, "DD-PBE0": -1.27, "HISS": -1.31}}, "notes": ["At charge +1, relaxing in HSE06 led to another structure, with a move of 0.8 Å, so that has no value.", "At charge 0, in r²SCAN, the highest filled level lies over the conduction edge or within 0.6 eV of it, so in a larger cell the band may take its electrons.", "At charge −1, the film doesn't go back once the defect is undone, but in r²SCAN stays 0.19 eV over where it began.", "In DD-PBE0 and HISS, the other charge is the stable one after that hop."], "note_on_the_runs": "A run of rough relaxations has up to four, with the time of all and the steps of the longest.", "run_times": ["rough r²SCAN relaxations of a search, in our DFT code, 49 runs (155 atoms): 62 to 1,508 s each on 4 vCPUs (AMD EPYC, Intel Xeon).", "relaxations with a learned potential, and not DFT, 2 runs (155 atoms): 5 to 7 s each on one shared H100.", "r²SCAN relaxation and single point, in our DFT code, 5 runs (155 atoms): 185 to 1,054 s each on 8 vCPUs (Intel Xeon).", "single points in HSE06, DD-PBE0, HISS, with the search for lower states, in our DFT code, 4 runs (155 atoms): 41 to 140 s each on one H100.", "HSE06 relaxation and single point, in our DFT code, 4 runs (155 atoms): 24 to 55 s each on one H100.", "r²SCAN force constants by finite differences, in our DFT code, 3 runs (155 atoms): 185 to 326 s each on 8 vCPUs (AMD EPYC, Intel Xeon).", "the molecule O₂ in each method, in our DFT code (2 atoms): 215 s on 8 vCPUs (AMD EPYC).", "the molecule H₂ in each method, in our DFT code (2 atoms): 148 s on 8 vCPUs (AMD EPYC).", "single points in r²SCAN, HSE06, DD-PBE0, HISS, with the search for lower states, in our DFT code (155 atoms): 123 s on one H100.", "single points in HSE06, with the search for lower states, in our DFT code (155 atoms): 35 s on one H100."]}